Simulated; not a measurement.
{"formula": "Be4B", "space_group": "P4/nmm", "property": "relaxed structure and ground state", "method": {"name": "RPBE", "program": "dft", "in_general": "The crystal is relaxed with density functional theory in a plane-wave PAW code, using RPBE, a GGA functional, with spin. DFT starts from a learned potential's guess (PET-MAD or PET-OMat) where that lies near the starting structure, and from the starting structure too where the guess goes far. A few collinear magnetic orders are tried wherever a moment survives, and the relaxation keeps the starting symmetry unless such an order lowers it. All this is at 0 K, for perfectly ordered crystals, without zero-point energy, spin–orbit coupling, a Hubbard U or long-range dispersion forces."}, "values": {"volume_Å3_per_atom": 8.03, "density_g_per_cm3": 1.94, "formation_energy_eV_per_atom": -0.014, "band_gap_eV": 0.0, "magnetic_order": "none"}, "structure": {"origin_choice": 2, "cell": {"a": 3.374, "c": 7.059}, "sites": [["Be", "2a", 0.75, 0.25, 0], ["Be", "2c", 0.25, 0.25, 0.4813], ["Be", "4f", 0.75, 0.25, 0.3044], ["B", "2c", 0.25, 0.25, 0.1689]], "relaxed_in": "RPBE", "starting_structure": "a measured one from the Crystallography Open Database", "before_relaxation": {"space_group": "P4/nmm", "origin_choice": 2, "cell": {"a": 3.369, "c": 7.05}, "sites": [["Be", "2a", 0.75, 0.25, 0], ["Be", "2c", 0.25, 0.25, 0.481], ["Be", "4f", 0.75, 0.25, 0.304], ["B", "2c", 0.25, 0.25, 0.169]]}}, "measured": ["Measured at an unlisted temperature: a = 3.369 Å and c = 7.050 Å (Becher and Schäfer, Zeitschrift für anorganische und allgemeine Chemie, 1962; COD 1511458). The relaxed volume is 0.4% larger. In the measured cell, the relaxed fractional coordinates put every atom within 0.01 Å of its measured place."], "notes_on_the_results": {"notes": ["Relaxed Be₄B: space group P4/nmm, 10 atoms in the primitive cell, 8.03 Å³ per atom, 1.94 g/cm³", "Neighbours: Be1 has 4 B at 2.07 Å and 6 Be (2 at 2.15 and 4 at 2.39 Å) [BeB₄ tetrahedron]. Be2 has 12 Be (4 at 2.10, 4 at 2.27 and 4 at 2.40 Å) and 1 B at 2.20 Å. Be3 has 2 B at 1.94 Å and 9 Be at 2.10 to 2.39 Å. B has 9 Be (4 at 1.94, 4 at 2.07 and 1 at 2.20 Å).", "Formation energy: −0.014 eV per atom, from hcp Be (space group P6_3/mmc) and α-rhombohedral B (space group R-3m).", "Magnetism: no moments survive from a start with parallel spins.", "Band gap (RPBE): none, so it is a metal. The density of states at the Fermi level, averaged over about 0.1 eV, is 0.09 per eV per atom."]}, "run_times": {"this_calculation": ["RPBE single point, 4 runs (10 atoms): from 4 s (384 k-points, light settings) to 7 s (1,152 k-points) on 4 vCPUs (Intel Xeon), summing to 23 s.", "RPBE relaxation (10 atoms, 486 k-points, 8 steps): 8 s on 4 vCPUs (Intel Xeon).", "RPBE relaxation (10 atoms, 1,152 k-points, 6 steps): 4 s on 16 vCPUs (AMD EPYC).", "RPBE single point with band energies (10 atoms, 512 k-points, bands at 256 k-points): 8 s on 4 vCPUs (Intel Xeon).", "Together these used 3.7 vCPU-minutes."]}}